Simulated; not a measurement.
{"formula": "La2MgNi3Ge4", "space_group": "P-4m2", "property": "Bader charges", "method": {"name": "r²SCAN, with Bader's analysis of the density", "program": "our DFT code", "known_error": "In our tests on over 100 crystals, our DFT code's and VASP's mean charges of an element differed by 0.01 e in the median, and by about 0.3 e at most, in perchlorates, where our DFT code's match a calculation with all the electrons."}, "notes": ["Sites are numbered by element in the order of the structure's list, and are given only where an element's atoms differ by 0.05 e or more.", "A Bader charge is not an oxidation state: in a salt it's usually smaller, and in an alloy it also counts how the atoms share the space.", "Our own script averages the atoms' charges, and gives any maximum of the density on a bond between two like atoms of a non-metal or metalloid to those atoms.", "Electrons between the atoms, as in an electride, count as an atom's unless the density has a maximum there."], "values": {"mean_charges_e": {"La": 1.51, "Mg": 1.55, "Ni": -0.49, "Ge": -0.78}, "charges_of_unlike_sites_e": {"Ge1": -0.26, "Ge2": -0.26, "Ge3": -1.3}, "mean_basin_volumes_Å3": {"La": 21.3, "Mg": 6.0, "Ni": 15.8, "Ge": 21.5}}, "structure": {"cell": {"a": 4.219, "c": 10.216}, "sites": [["La", "2g", 0, 0.5, 0.2631], ["Mg", "1a", 0, 0, 0], ["Ni", "1b", 0.5, 0.5, 0], ["Ni", "2g", 0, 0.5, 0.6139], ["Ge", "1c", 0.5, 0.5, 0.5], ["Ge", "1d", 0, 0, 0.5], ["Ge", "2g", 0, 0.5, 0.8509]], "relaxed_in": "r²SCAN", "starting_structure": "a calculated one from the Alexandria database"}, "ground_state": {"method": "r²SCAN", "program": "our DFT code", "energy_above_hull_meV_per_atom": 33, "magnetic_order": "none"}, "run_times": {"this_property": ["Our DFT code, r²SCAN single point with Bader charges (10 atoms, 486 k-points): 48 s on 4 vCPUs (AMD EPYC)."]}}